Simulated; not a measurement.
{"formula": "Ag2USe3", "space_group": "P2_1/m", "property": "electric field gradients and quadrupole couplings", "method": {"name": "r²SCAN+rVV10", "program": "dft", "known_error": "In our tests on 74 crystals, none a known magnet or with a U, 83 quadrupole couplings lay typically 10% from the measured ones, but small ones can be far off, and in four salts with nearly degenerate d orbitals Fe's Mössbauer splittings were mostly 1.6 to 3 times too large."}, "notes": ["The gradients are for atoms at rest. Vzz is the tensor's principal value of largest size. A site's number counts its element's sites in the structure's order.", "Spin–orbit coupling is left out, which can move the gradients at and beside U. In our tests it moved some heavy elements' by next to nothing, and Bi's in Bi₂Se₃ by over half.", "The gradients are those of the magnetic state, whose order, uneven filling of the orbitals or slight distortion can give a site a gradient or an asymmetry that the structure's symmetry forbids. Where it makes a site's atoms differ, the largest is given.", "The remaining notes are on the crystal's structure and ground state.", "A partly filled 5f shell has several states in r²SCAN, and a calculation can end in one that is up to 0.1 eV per atom above the lowest, with another gap and another ranking of the magnetic orders.", "The ground state's moments on uranium are the spins alone, without the orbital moments that spin–orbit coupling brings. The real moments on uranium, and their order, may be quite different, or they may vanish.", "r²SCAN puts the filled 5f levels of uranium too high and the empty ones too low, so the real gap may be much wider than r²SCAN's.", "With spin–orbit coupling a gap in r²SCAN+rVV10 is usually too narrow, so it needn't be nearer the real one than the gap without.", "r²SCAN+rVV10 can choose the wrong magnetic order, or give one to a crystal that really has none."], "caution": "Some of these results are doubtful; see the notes after them.", "structure": {"cell": {"a": 6.9, "b": 4.178, "c": 11.502, "beta": 119.15}, "sites": [["Ag", "2e", 0.0691, 0.25, 0.4378], ["Ag", "2e", 0.4894, 0.25, 0.1602], ["U", "2e", 0.935, 0.25, 0.814], ["Se", "2e", 0.2082, 0.25, 0.6985], ["Se", "2e", 0.3457, 0.25, 0.3421], ["Se", "2e", 0.7727, 0.25, 0.006]], "relaxed_in": "r²SCAN+rVV10", "starting_structure": "a calculated one from the Alexandria database"}, "values": {"sites": {"Ag1": {"Vzz_1e21_V_per_m2": -3.36, "asymmetry": 0.37, "Vzz_axis": "at 44° to its shortest bond (to Se)"}, "Ag2": {"Vzz_1e21_V_per_m2": 1.67, "asymmetry": 0.67, "Vzz_axis": "towards a neighbouring Se"}, "U": {"Vzz_1e21_V_per_m2": null}, "Se1": {"Vzz_1e21_V_per_m2": -14.0, "asymmetry": 0.35}, "Se2": {"Vzz_1e21_V_per_m2": 18.7, "asymmetry": 0.03}, "Se3": {"Vzz_1e21_V_per_m2": 4.84, "asymmetry": 0.68}}}, "ground_state": {"method": "r²SCAN+rVV10", "program": "dft", "energy_above_hull_meV_per_atom": 33, "magnetic_order": "antiferromagnetic"}, "notes_on_the_results": {"notes": ["In 10²¹ V/m², Vzz comes out as +10.4 (asymmetry 0.86) at U. That isn't given as a value, since the f shell may be partly filled, and this calculation can't be relied on for which of its orbitals are filled.", "By Löwdin's projections, Ag1's d orbitals hold 9.86 electrons, and dxy + dx²−y² − (dxz + dyz)/2 − dz² is +0.03, with z along the axis of Vzz; Ag2's d orbitals hold 9.88 electrons, and dxy + dx²−y² − (dxz + dyz)/2 − dz² is 0.00, with z along the axis of Vzz. These counts move charge from anions to cations, so they compare only between sites with like neighbours, and to about 0.03 electron. A positive imbalance makes Vzz more positive, but uneven p orbitals, which aren't counted, often outweigh it.", "Where the asymmetry is near 1, Vzz's sign and axis say little.", "The remaining notes are on the crystal's structure and ground state.", "The crystal's relaxation moved far from the starting structure."]}, "run_times": {"this_property": ["r²SCAN+rVV10 single point with electric field gradients (24 atoms, 72 k-points, spin-polarised): 11 min on 16 vCPUs (Intel Xeon).", "r²SCAN+rVV10 single point (24 atoms, 72 k-points, spin-polarised): 9.6 min on 16 vCPUs (Intel Xeon).", "Together these used 5.6 vCPU-hours."]}}